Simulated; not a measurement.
{"step": "Ru(tmm)(CO)3* → Ru(CH2C(CH)CH2)(CO)3* + H*", "covered_by": "tmm*, 3 in the cell, or 1.9 a nm²", "abbreviations": {"tmm": "trimethylenemethane, C4H6"}, "face": "RuAl(100)", "about": "Part of a network of reactions for the thermal atomic layer deposition of RuAl on itself. The slab was cut from the crystal at rev-vdW-DF2's lattice (a = 2.993 Å), and is 8.8 Å thick, with its lowest 57% of atoms held and Al outermost. In rev-vdW-DF2 it had the lowest surface energy of 8 endings of 5 low-index faces that aren't polar, each in its smallest cell, at chemical potentials midway between those of the film's equilibria with its two neighbouring solids. In rev-vdW-DF2's tests of this slab with Cl, CO and an adatom, a finer k-mesh than the energies' moved an energy of adsorption by up to 0.02 eV (0.9%), a wider cell (where the site was the same) by 0.02 eV (0.9%), and more held layers by 0.02 eV (1.2%), where the percentages are of those energies' mean size.", "method": "Plane-wave PAW DFT in our DFT code. rev-vdW-DF2 made the structures and vibrations, from starts that learned potentials proposed, and r²SCAN+rVV10, optB88-vdW and RPBE are single points on those structures. optB88-vdW is close kin to rev-vdW-DF2, so their agreement shows little. RPBE has no dispersion, so it binds large fragments too weakly, to the slab and to each other. A star marks what is adsorbed. Energies are electronic, with no zero-point energy unless they say so. PET-MAD ran with D3 dispersion. The slab is Al72Ru54, with its lowest 72 atoms held, in a cell of 1.61 nm² by 27.5 Å, with a dipole correction. Its k-mesh is 2×2 shifted for structures and 3×3 for energies, which are extrapolated from a Gaussian smearing of 0.2 eV. Each energy had a search for lower electronic states. rev-vdW-DF2's also tested for a magnet, and the other methods have spin only where it found one. In a bond or a structure the slab's atoms are marked (s) and the layer's (l), and z is from the slab's highest atom under the layer alone. Atoms count as bonded within 1.22 times the sum of their covalent radii plus 0.1 Å, and hollows of different stacking aren't told apart. Wavenumbers are with the slab held still, so by the reduced mass the stretch of a bond to one of its atoms is too low, by up to about half where that atom is much the lighter. The layer is held still too, so the stretch of a heavy atom's bond to one of its light atoms can be several times too low. The layer's copies are spectators, and whatever the equation names is added to them. Every structure has that same count, which stay whole on the slab but are arranged anew, and its energy is taken against the layer alone, as its own search arranged it, which needn't be the lowest way. What is added can squeeze the spectators into the rest of a small cell, which can cost more than on a wide face at this coverage. Only a metal atom that is added, bare or in a complex, may bond to spectators, and not if one of its ligands is their like. Any other bond to one counts as another species, and so as another step. Whether such a layer would form, or last at a process's temperature, isn't tested here. Each reactant and product is at its lowest found, in a cell of its own with the whole layer. But Ru(tmm)(CO)3* was sought by landing the free molecule, so a lower form may lie behind a barrier. A path may pass through such a form, and the values still count from the given one.", "the_layer_alone_in_rev-vdW-DF2": {"copies_by_their_bonds": {"C to 1 Al (×3)": 3}}, "search": "The learned potential PET-MAD began 18 scans and 40 guesses with the bonds half made, tried tops in 112 further arrangements of the spectators, and refined the lowest. DFT tried 3 of its lowest paths, and a lower one may exist. Moves between sites, of the spectators too, are taken to be faster than the step.", "known_errors": ["Against 15 barriers of small molecules on Ru, Rh, Ir and NiAl, derived from measurements (three are those of functionals that match molecular beams, one of them RPBE), the mean absolute error was 0.41 eV (46% of the mean size) in rev-vdW-DF2, 0.50 (55%) in r²SCAN+rVV10, 0.35 (39%) in optB88-vdW and 0.16 (18%) in RPBE. On average rev-vdW-DF2 put the 7 from the gas 0.56 eV (77%) too low, the 5 splittings on the surface 0.29 eV (31%) too low and the 3 recombinations 0.28 eV (22%) too high. In rev-vdW-DF2, 29 differences between them of over 0.2 eV (0.87 on average) were 58% off, and 86% had the right sign. So rev-vdW-DF2 missed our pass mark (0.2 eV and 25%, with differences under 50% off and 85% right in sign). RPBE met it. Trends between faces are barely tested. No measured case had a halogen, a precursor or a large ligand, or was on Mo or a silicide.", "In all 26 whole reactions that were checked against tabulated enthalpies (of metal halides, carbonyls and RuO₄), all four methods put the way from the gaseous precursor to the film too far uphill, by a mean 1.6 to 1.9 eV a molecule (47% to 57% of the mean size). Their spread doesn't show this error, and how it's shared among the steps is unknown.", "That check is of clean faces. Among spectators only two values were checked, water's binding among O on Ru and CO's barrier to burning among O on Rh (with 0.44 of a layer, against the measured 0.5), and the mean absolute error was 0.18 eV (20% of the mean size) in rev-vdW-DF2, 0.33 (37%) in r²SCAN+rVV10, 0.18 (21%) in optB88-vdW and 0.27 (30%) in RPBE. These are too few for a pass.", "A lower arrangement may exist. A fragment that is no step's reactant has seldom had such a start.", "Of 161 random states and tops on covered faces, a search twice as long from another seed found one lower by over 0.1 eV for 29 (18%), by 1.12 eV at most, and only a higher one for 25. It found one for 1 of the 2 that had none.", "In 14 random cases with no spin in the narrower cells, VASP's r²SCAN+rVV10 gave the saddles' heights over their two ends within 0.008 eV of this program's on average (1.0% of their mean size), and 0.04 eV at worst."], "outcome": "The top is a saddle that was converged on DFT's forces, with a negative curvature along its mode. DFT relaxations from its two sides gave the structures before and after it. Those could stop at 0.05 eV/Å, so either may be a shelf and no true minimum.", "top_above_the_reactants_eV": {"covered": {"rev-vdW-DF2": 1.24, "r²SCAN+rVV10": 1.37, "optB88-vdW": 1.15, "RPBE": 0.84, "range": "0.53 eV, 46% of their mean size (0.22 eV without RPBE)"}, "clean": {"r²SCAN+rVV10": 1.33, "optB88-vdW": 1.34, "RPBE": 1.46}}, "top_above_the_free_molecule_eV": {"covered": {"rev-vdW-DF2": -0.34, "r²SCAN+rVV10": -0.3, "optB88-vdW": -0.53, "RPBE": 1.46, "range": "1.99 eV, 303% of their mean size (0.23 eV without RPBE)", "signs": "differ, but only by RPBE's"}, "clean": {"r²SCAN+rVV10": -0.2, "optB88-vdW": -0.37, "RPBE": 1.2}}, "rise_of_the_top_from_the_clean_face_eV": {"optB88-vdW": -0.16, "RPBE": 0.26, "signs": "differ, but only by RPBE's"}, "rates": {"about": "By transition-state theory, at kT/h over the highest in free energy of the top and the two sides, with no tunnelling, diffusion or count of equivalent paths. Where two fragments meet, a constant is per site, and is to be multiplied by both coverages. The adsorbate's atoms vibrate harmonically on a rigid slab, with imaginary modes and those under 50 cm⁻¹ raised to that, which understates the entropy of what is loosely bound. They leave out the layer's own vibrations and the entropy of its arrangements. The products apart have no energy here, so no rise to them is counted.", "°C": [200, 300, 400], "forward": {"rev-vdW-DF2_zero_point_change_to_the_top_eV": -0.21, "rev-vdW-DF2_prefactor_over_the_top_at_300_°C_per_s": "4.2e+13", "log10_rate_constant_per_s": {"rev-vdW-DF2": [2.6, 4.6, 6.0], "r²SCAN+rVV10": [1.2, 3.4, 5.0], "optB88-vdW": [3.5, 5.3, 6.7], "RPBE": [6.8, 8.1, 9.0], "range": [5.6, 4.7, 4.0], "range_without_RPBE": [2.3, 1.9, 1.7]}}, "from_the_gas": {"about": "Of an ideal gas that is trapped at every collision, and then either leaves or takes this step, on 15 sites a nm². It assumes a free way to where the path begins, which may be a ready hole in the layer, so the real chance may be orders of magnitude lower.", "collisions_per_site_and_s_at_10_Pa": [5200.0, 4700.0, 4400.0], "log10_chance_per_collision_if_the_way_in_is_free": {"rev-vdW-DF2": [-0.3, -1.0, -1.5], "r²SCAN+rVV10": [-0.6, -1.3, -1.8], "optB88-vdW": [0.0, -0.1, -0.4], "RPBE": [-19.3, -16.8, -15.0], "range": [19.3, 16.7, 14.6], "range_without_RPBE": [0.6, 1.2, 1.4]}}}, "in_rev-vdW-DF2": {"apart": {"Ru(tmm)(CO)3*": "Ru to 2 Al; C to 1 Al (×2); C to 2 Al and 1 Ru; O to 1 Al"}, "along_the_path": {"before": {"eV_against_the_top_on_the_structures_mesh": -1.15, "parting_C9–H11_Å": 1.09, "bonded": "C to 1 Al; O to 1 Al (×2)"}, "top": {"eV_against_the_top_on_the_structures_mesh": 0.0, "parting_C9–H11_Å": 1.41, "bonded": "C to 1 Al (×2); H to 1 Al and 1 Ru; O to 1 Al (×2)"}, "after": {"eV_against_the_top_on_the_structures_mesh": -0.6, "parting_C9–H11_Å": 2.4, "bonded": "C to 1 Al (×2); H to 1 Ru; O to 1 Al (×2)"}}, "at_the_top": {"bonds_to_the_slab_Å": {"C6–Al(s)": [2.05], "C9–Al(s)": [2.09], "H11–Al(s)": [1.88], "H11–Ru(s)": [1.98], "O15–Al(s)": [2.02], "O17–Al(s)": [2.02]}, "own_bonds_Å": {"Ru1–C2": 2.39, "Ru1–C5": 2.29, "C2–C5": 1.4, "C5–C6": 1.52, "Ru1–C9": 2.28, "C5–C9": 1.46, "Ru1–C12": 1.92, "C12–O13": 1.15, "Ru1–C14": 1.83, "C14–O15": 1.22, "Ru1–C16": 1.84, "C16–O17": 1.21}, "bader_charge_e": -2.31, "bader_charges_e": {"Ru1": 0.75, "C2": -0.15, "C5": -0.05, "C6": -0.6, "C9": -0.69, "C12": 0.92, "O13": -1.11, "C14": 0.65, "O15": -1.33, "C16": 0.66, "O17": -1.32}, "work_function_eV": {"the_layer_alone": 3.78, "with_it": 4.23}, "wavenumbers_cm-1": "1041i 43 48 64 78 86 110 121 138 185 208 225 239 252 287 320 357 404 419 444 449 461 524 536 558 563 571 603 638 714 787 819 852 961 1007 1040 1077 1122 1182 1259 1333 1379 1464 1606 1654 2005 2904 2922 2948 3029 3119", "to_the_nearest_spectators_Å": ["H10–H(l) 2.00", "O17–H(l) 2.30", "C5–H(l) 2.80"], "structure_Å": "Ru1 0.00 0.00 3.23; C2 -0.14 -2.26 3.99; H3 -0.88 -2.56 4.73; H4 0.91 -2.34 4.28; C5 -0.51 -2.16 2.64; C6 -1.86 -2.57 2.09; H7 -2.64 -1.84 2.36; H8 -2.16 -3.51 2.60; C9 0.49 -1.63 1.72; H10 1.54 -1.84 2.01; H11 0.33 -2.38 0.54; C12 -0.11 0.82 4.96; O13 -0.16 1.34 5.99; C14 -1.45 0.82 2.47; O15 -2.15 1.58 1.84; C16 1.56 0.79 2.65; O17 2.37 1.32 1.92; Al(s) -1.92 -2.76 0.05; Al(s) 0.28 -0.61 -0.09; Ru(s) 0.23 -2.84 -1.39; Al(s) -1.89 1.50 -0.16; Al(s) 2.40 1.46 -0.09; H(l) 3.46 -1.46 2.40; H(l) 4.11 2.76 2.39; H(l) -0.15 -4.94 2.55"}}, "notes": ["Ru(tmm)(CO)3* is bound differently on the clean face (Ru to 1 Al; C to 1 Al; O to 1 Al (×2)), so the two faces' values are of unlike states.", "In RPBE the reactant lies above the free molecule at this structure, so barriers and rates from that state mean little there."], "doubts": ["The barrier to getting through the layer from the gas has no estimate here, and may be what limits this step."], "run_times": ["a search for a fragment's layers with the learned potential PET-MAD (226 atoms): 5,346 s on 16 vCPUs (AMD EPYC).", "anneals by molecular dynamics, and relaxations with a learned potential, and not DFT (156 atoms): 109 s on one shared H100.", "relaxations with a learned potential, and not DFT (156 atoms): 2 s on one shared H100.", "rev-vdW-DF2 relaxation of a slab in our DFT code, 4 runs (156 atoms): 99 to 364 s each on 16 vCPUs (AMD EPYC, Intel Xeon).", "rev-vdW-DF2 single point on a slab in our DFT code, with a search for lower electronic states, 3 runs (156 to 173 atoms): 100 to 1,045 s each on 16 vCPUs (AMD EPYC, Intel Xeon).", "a search for a fragment's poses with the learned potential PET-MAD (143 atoms): 1,227 s on 16 vCPUs (AMD EPYC).", "a search for a step's saddles with the learned potential PET-MAD, 2 runs (143 to 173 atoms): 1,968 to 2,115 s each on 16 vCPUs (AMD EPYC).", "a search for a fragment's poses among spectators with the learned potential PET-MAD (173 atoms): 2,265 s on 16 vCPUs (Intel Xeon).", "rev-vdW-DF2 search for a saddle and its ends in our DFT code, with the learned potential PET-MAD choosing the steps (173 atoms): 2,606 s on 16 vCPUs (AMD EPYC).", "r²SCAN+rVV10 single point on a slab in our DFT code, with a search for lower electronic states, 2 runs (156 to 173 atoms): 223 to 298 s each on 16 vCPUs (AMD EPYC).", "optB88-vdW single point on a slab in our DFT code, with a search for lower electronic states, 2 runs (156 to 173 atoms): 89 to 111 s each on 16 vCPUs (AMD EPYC).", "RPBE single point on a slab in our DFT code, with a search for lower electronic states, 2 runs (156 to 173 atoms): 76 to 226 s each on 16 vCPUs (AMD EPYC, Intel Xeon).", "rev-vdW-DF2 force constants of an adsorbate by finite differences in our DFT code, 3 runs (173 atoms): 1,187 to 2,942 s each on 16 vCPUs (AMD EPYC, Intel Xeon)."]}